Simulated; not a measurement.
{"formula": "CaPd2Cu3", "space_group": "P6/mmm", "property": "orbital make-up of the electronic states", "method": {"name": "r²SCAN, with Löwdin's projections of the states", "program": "our DFT code", "known_error": "In our tests on 61 crystals, our DFT code and VASP agreed within 0.05 eV on a centre and 1 point on a share nine times in ten, but another choice of orbitals often changes a share by 10 to 60% of itself, and typically moves a centre by 0.1 eV, or by 0.3 for an early metal's d and 0.7 for a metal's p."}, "notes": ["Our DFT code projects the states on free atoms' orbitals, made orthogonal by Löwdin's method, and our own script averages over energy, so counts and shares are approximate.", "A shell's centre is the mean energy of the middle 80% of its filled states, over all its element's atoms, and its marks are the means around their 10% and 90% points. Its count includes its share of the bonds, so a formally empty shell has one too.", "Energies are from the Fermi level, and states are counted down to −12 eV. A shell may have gaps between its marks, so its centre is a mean and needn't be a level. Weight in a distant band can pull a mark far out, and the centre too.", "Densities of states are of both spins, and are converged to about 5%, except beside narrow peaks and in dips. Those at the Fermi level are averaged over about 0.1 eV, so beside a steep edge they take in its tail.", "The empty d shell of Ca is projected on for the shares, and not for the counts.", "The d shell of Ca is wide enough to take in part of the neighbours' states, so its weight at the Fermi level can be too high."], "caution": "Some of these results are doubtful; see the notes after them.", "values": {"filled_shells": {"Pd 4d": {"electrons_per_atom": 9.6, "centre_eV": -2.82, "lower_mark_eV": -4.4, "upper_mark_eV": -1.1}, "Cu 3d": {"electrons_per_atom": 9.8, "centre_eV": -2.62, "lower_mark_eV": -4.0, "upper_mark_eV": -1.4}}, "states_at_the_fermi_level_per_eV_per_atom": 0.3, "mean_states_per_eV_per_atom_in_ranges_from_the_fermi_level": {"−1.5 to 0 eV": 0.91, "−0.3 to 0 eV": 0.31, "0 to 0.3 eV": 0.27, "0 to 1.5 eV": 0.31}, "shares_at_the_fermi_level_percent": {"Pd 4d": 19, "Cu 3d": 16, "Ca 3d": 11, "the rest": 55}, "states_at_the_fermi_level_per_eV_per_atom_of_its_element": {"Ca 3d": 0.19, "Pd 4d": 0.17, "Cu 3d": 0.093}}, "structure": {"cell": {"a": 5.096, "c": 4.241}, "sites": [["Ca", "1a", 0, 0, 0], ["Pd", "2c", "1/3", "2/3", 0], ["Cu", "3g", 0.5, 0, 0.5]], "relaxed_in": "r²SCAN", "starting_structure": "a calculated one from the Alexandria database"}, "ground_state": {"method": "r²SCAN", "program": "our DFT code", "energy_above_hull_meV_per_atom": 9, "magnetic_order": "none"}, "notes_on_the_results": {"notes": ["Within 1.5 eV of the Fermi level the density of states, per eV and atom and averaged over about 0.1 eV, is highest (2.96) at the lower end of that range. Within 1.5 eV of the Fermi level it is lowest (0.26) at +0.25 eV.", "The rest of the states lies in shells that aren't named, such as most elements' outer s, or in no orbital, as between the atoms. At the Fermi level it is so large that the named shells are a poor description. Most metals' empty p shells aren't projected on, so their neighbours' counts and shares take in part of that weight."]}, "run_times": {"this_property": ["Our DFT code, r²SCAN single point with density of states, 2 runs (6 atoms, 576 k-points, 3,600-point k-mesh for the density of states): 30 to 31 s each on 4 vCPUs (AMD EPYC).", "Of these, the runs added for the analysis of the shells (methods run: r²SCAN) used 2.0 vCPU-minutes.", "Of these, the runs added for the analysis of the Fermi level (methods run: r²SCAN) used 2.1 vCPU-minutes.", "A calculation may also rest on runs that weren't added for it."]}}